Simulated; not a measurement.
{"series": "Exchange of hydroxide, oxide or water for L, with a charge of 0, to give W(VI) with 1 × L, at a net charge of −2", "what_changes": "the ligand L", "about": "These values are gathered from the members' own records, and the series may have further members that aren't given here. A pair of members is compared in the methods that have both. The methods disagree on it if two put it in opposite orders, each by more than any stated margin, and it's otherwise too close to tell if one is within that margin. Signs are counted likewise. A percentage is null where the mean size is within the margin. Agreement between methods doesn't show that they're right.", "quantities": [{"quantity": "log₁₀ K of exchange, with 12 outer waters", "methods_and_checks": ["Single points in def2-TZVPD and SMD water, with any CCSD(T) in a local approximation (DLPNO) and near its basis limit, on B3LYP-D4's structures and vibrations of the lowest forms that a learned potential proposed, at 25 °C. Any CCSD(T) has ωB97M-V's outer waters. All methods share their arrangements, which scatter by about 6 kJ/mol a solute, so small differences between members may be chance. We found too few measured constants of this sort to check it. As a rough guide, this is the check of our binding constants. Against 553 binding constants that were measured, or follow from measured constants, ωB97M-V's values with 12 outer waters were 2.5 powers of ten off on average (50% of their mean size), with a mean error of +1.8.", {"for": ["L-lactate, as C₃H₆O₃", "L-malate, as C₄H₆O₅", "L-tartrate, as C₄H₆O₆", "acetate, as C₂H₄O₂", "catecholate, as C₆H₆O₂", "ethylene glycol, as C₂H₆O₂", "fluoride, as HF", "glycinate, as C₂H₅NO₂", "glycolate, as C₂H₄O₃", "malonate, as C₃H₄O₄", "maltolate, as C₆H₆O₃", "oxalate, as C₂H₂O₄", "peroxide, as H₂O₂", "phenolate, as C₆H₆O", "phosphate, as H₃PO₄", "picolinate, as C₆H₅NO₂", "salicylate, as C₇H₆O₃"], "about": "The local approximation can err more for a metal's oxo ions than for other species. On seven such reactions it was within 0.04 eV of canonical CCSD(T) for four, and off by 1.0, 2.2 and 2.3 powers of ten for the rest, the last being for HMnO₄'s pKa with no outer waters, which it puts at −2.0 against the canonical −4.3 (about 50% off)."}], "members": [{"member": "8-hydroxyquinolinate, as C₉H₇NO", "note": "[WO₄]²⁻ + C₉H₇NO ⇌ [WO₃(C₉H₆NO)(OH)]²⁻.", "ωB97M-V": 5.1, "PBE0-D3(BJ)": 2.5, "r²SCAN-D4": 4.8}, {"member": "L-lactate, as C₃H₆O₃", "note": "[WO₄]²⁻ + C₃H₆O₃ ⇌ [WO₃(C₃H₄O₃)]²⁻ + H₂O.", "ωB97M-V": 5.2, "PBE0-D3(BJ)": 3.7, "r²SCAN-D4": 3.7, "CCSD(T)": 5.6}, {"member": "L-malate, as C₄H₆O₅", "note": "[WO₄]²⁻ + C₄H₆O₅ ⇌ [WO₂(C₄H₃O₅)(OH)]²⁻ + H₂O.", "ωB97M-V": 7.5, "PBE0-D3(BJ)": 5.4, "r²SCAN-D4": 5.5, "CCSD(T)": 6.6}, {"member": "L-tartrate, as C₄H₆O₆", "note": "[WO₄]²⁻ + C₄H₆O₆ ⇌ [WO₂(C₄H₃O₆)(OH)(H₂O)]²⁻.", "ωB97M-V": 9.0, "PBE0-D3(BJ)": 6.2, "r²SCAN-D4": 6.9, "CCSD(T)": 7.8}, {"member": "acetate, as C₂H₄O₂", "note": "[WO₄]²⁻ + C₂H₄O₂ + H₂O ⇌ [WO₂(C₂H₃O₂)(OH)₃]²⁻.", "ωB97M-V": -1.4, "PBE0-D3(BJ)": -6.1, "r²SCAN-D4": -3.1, "CCSD(T)": -3.3}, {"member": "acetohydroxamate, as C₂H₅NO₂", "note": "[WO₄]²⁻ + C₂H₅NO₂ ⇌ [WO₃(C₂H₃NO₂)(H₂O)]²⁻.", "ωB97M-V": 0.7, "PBE0-D3(BJ)": -2.3, "r²SCAN-D4": 0.4}, {"member": "catecholate, as C₆H₆O₂", "note": "[WO₄]²⁻ + C₆H₆O₂ ⇌ [WO₃(C₆H₄O₂)(H₂O)]²⁻.", "ωB97M-V": 4.4, "PBE0-D3(BJ)": 2.9, "r²SCAN-D4": 4.8, "CCSD(T)": 5.2}, {"member": "citrate, as C₆H₈O₇", "note": "[WO₄]²⁻ + C₆H₈O₇ ⇌ [WO₂(C₆H₅O₇)(OH)]²⁻ + H₂O.", "ωB97M-V": 9.9, "PBE0-D3(BJ)": 7.5, "r²SCAN-D4": 7.6}, {"member": "ethylene glycol, as C₂H₆O₂", "note": "[WO₄]²⁻ + C₂H₆O₂ ⇌ [WO₃(C₂H₄O₂)(H₂O)]²⁻.", "ωB97M-V": -1.2, "PBE0-D3(BJ)": -3.9, "r²SCAN-D4": -0.6, "CCSD(T)": -1.7}, {"member": "fluoride, as HF", "note": "[WO₄]²⁻ + HF ⇌ [WO₃F(OH)]²⁻.", "ωB97M-V": 1.3, "PBE0-D3(BJ)": -1.8, "r²SCAN-D4": -0.4, "CCSD(T)": -0.3}, {"member": "glycinate, as C₂H₅NO₂", "note": "[WO₄]²⁻ + C₂H₅NO₂ ⇌ [WO₃(C₂H₄NO₂)(OH)]²⁻.", "ωB97M-V": -0.2, "PBE0-D3(BJ)": -3.3, "r²SCAN-D4": -1.4, "CCSD(T)": -0.6}, {"member": "glycolate, as C₂H₄O₃", "note": "[WO₄]²⁻ + C₂H₄O₃ ⇌ [WO₂(C₂H₂O₃)(OH)₂]²⁻.", "ωB97M-V": 5.3, "PBE0-D3(BJ)": 2.3, "r²SCAN-D4": 4.4, "CCSD(T)": 3.7}, {"member": "malonate, as C₃H₄O₄", "note": "[WO₄]²⁻ + C₃H₄O₄ ⇌ [WO₂(C₃H₂O₄)(OH)₂]²⁻.", "ωB97M-V": 7.4, "PBE0-D3(BJ)": 4.1, "r²SCAN-D4": 6.2, "CCSD(T)": 5.7}, {"member": "maltolate, as C₆H₆O₃", "note": "[WO₄]²⁻ + C₆H₆O₃ ⇌ [WO₃(C₆H₅O₃)(OH)]²⁻.", "ωB97M-V": 1.9, "PBE0-D3(BJ)": -0.8, "r²SCAN-D4": 2.4, "CCSD(T)": 2.7}, {"member": "oxalate, as C₂H₂O₄", "note": "[WO₄]²⁻ + C₂H₂O₄ ⇌ [WO₂(C₂O₄)(OH)₂]²⁻.", "ωB97M-V": 12.6, "PBE0-D3(BJ)": 9.1, "r²SCAN-D4": 10.7, "CCSD(T)": 11.0}, {"member": "peroxide, as H₂O₂", "note": "[WO₄]²⁻ + H₂O₂ ⇌ [WO₃(O₂)]²⁻ + H₂O.", "ωB97M-V": 1.6, "PBE0-D3(BJ)": 1.0, "r²SCAN-D4": 1.8, "CCSD(T)": 2.9}, {"member": "phenolate, as C₆H₆O", "note": "[WO₄]²⁻ + C₆H₆O ⇌ [WO₃(C₆H₅O)(OH)]²⁻.", "ωB97M-V": -3.2, "PBE0-D3(BJ)": -5.7, "r²SCAN-D4": -4.3, "CCSD(T)": -3.0}, {"member": "phosphate, as H₃PO₄", "note": "[WO₄]²⁻ + H₃PO₄ + H₂O ⇌ [WO₂(HPO₄)(OH)₂(H₂O)]²⁻.", "ωB97M-V": 6.8, "PBE0-D3(BJ)": 1.6, "r²SCAN-D4": 3.7, "CCSD(T)": 5.0}, {"member": "picolinate, as C₆H₅NO₂", "note": "[WO₄]²⁻ + C₆H₅NO₂ ⇌ [WO₃(C₆H₄NO₂)(OH)]²⁻.", "ωB97M-V": 4.3, "PBE0-D3(BJ)": 0.7, "r²SCAN-D4": 2.7, "CCSD(T)": 4.9}, {"member": "salicylate, as C₇H₆O₃", "note": "[WO₄]²⁻ + C₇H₆O₃ ⇌ [WO₂(C₇H₄O₃)(OH)₂]²⁻.", "ωB97M-V": 6.3, "PBE0-D3(BJ)": 2.0, "r²SCAN-D4": 5.0, "CCSD(T)": 5.8}, {"member": "silicate, as H₄SiO₄", "note": "[WO₄]²⁻ + H₄SiO₄ ⇌ [WO₃(H₂SiO₄)(H₂O)]²⁻.", "ωB97M-V": -7.2, "PBE0-D3(BJ)": -10.3, "r²SCAN-D4": -9.0}], "agreement": {"margin": 0.5, "all methods": {"on_each_member's_sign": {"agree": 17, "disagree": 3, "too_close_to_tell": 1}, "on_each_pair's_order": {"agree": 177, "disagree": 15, "too_close_to_tell": 18}}, "PBE0-D3(BJ) against ωB97M-V": {"on_each_member's_sign": {"agree": 17, "disagree": 3, "too_close_to_tell": 1}, "on_each_pair's_order": {"agree": 187, "disagree": 7, "too_close_to_tell": 16}, "mean_difference": -2.92, "mean_absolute_difference_as_percent_of_the_mean_size": 59.8, "mean_absolute_difference_in_changes_between_members_as_percent_of_their_mean_size": 21.3}, "r²SCAN-D4 against ωB97M-V": {"on_each_member's_sign": {"agree": 18, "disagree": 0, "too_close_to_tell": 3}, "on_each_pair's_order": {"agree": 187, "disagree": 6, "too_close_to_tell": 17}, "mean_difference": -1.16, "mean_absolute_difference_as_percent_of_the_mean_size": 27.0, "mean_absolute_difference_in_changes_between_members_as_percent_of_their_mean_size": 21.0}, "CCSD(T) against ωB97M-V": {"on_each_member's_sign": {"agree": 15, "disagree": 0, "too_close_to_tell": 2}, "on_each_pair's_order": {"agree": 117, "disagree": 3, "too_close_to_tell": 16}, "mean_difference": -0.565, "mean_absolute_difference_as_percent_of_the_mean_size": 22.4, "mean_absolute_difference_in_changes_between_members_as_percent_of_their_mean_size": 25.6}}}, {"quantity": "log₁₀ K of exchange, with no outer waters", "methods_and_checks": ["Single points in def2-TZVPD and SMD water, with any CCSD(T) in a local approximation (DLPNO) and near its basis limit, on B3LYP-D4's structures and vibrations of the lowest forms that a learned potential proposed, at 25 °C. Each species' form was chosen by ωB97M-V, allowing for outer waters, and so needn't be its lowest without them, or in another method. We found too few measured constants of this sort to check it. As a rough guide, this is the check of our binding constants. Against 553 binding constants that were measured, or follow from measured constants, ωB97M-V's values with no outer waters were 9.3 powers of ten off on average (185% of their mean size), with a mean error of +9.3.", {"for": ["L-lactate, as C₃H₆O₃", "L-malate, as C₄H₆O₅", "L-tartrate, as C₄H₆O₆", "acetate, as C₂H₄O₂", "acetohydroxamate, as C₂H₅NO₂", "catecholate, as C₆H₆O₂", "ethylene glycol, as C₂H₆O₂", "fluoride, as HF", "glycinate, as C₂H₅NO₂", "glycolate, as C₂H₄O₃", "malonate, as C₃H₄O₄", "maltolate, as C₆H₆O₃", "oxalate, as C₂H₂O₄", "peroxide, as H₂O₂", "phenolate, as C₆H₆O", "phosphate, as H₃PO₄", "picolinate, as C₆H₅NO₂", "salicylate, as C₇H₆O₃", "silicate, as H₄SiO₄"], "about": "The local approximation can err more for a metal's oxo ions than for other species. On seven such reactions it was within 0.04 eV of canonical CCSD(T) for four, and off by 1.0, 2.2 and 2.3 powers of ten for the rest, the last being for HMnO₄'s pKa with no outer waters, which it puts at −2.0 against the canonical −4.3 (about 50% off)."}], "members": [{"member": "8-hydroxyquinolinate, as C₉H₇NO", "note": "[WO₄]²⁻ + C₉H₇NO ⇌ [WO₃(C₉H₆NO)(OH)]²⁻.", "ωB97M-V": -2.3, "PBE0-D3(BJ)": -3.3, "r²SCAN-D4": -1.0, "LC-ωPBE-D3(BJ)": -2.0}, {"member": "L-lactate, as C₃H₆O₃", "note": "[WO₄]²⁻ + C₃H₆O₃ ⇌ [WO₃(C₃H₄O₃)]²⁻ + H₂O.", "ωB97M-V": 7.3, "PBE0-D3(BJ)": 6.8, "r²SCAN-D4": 7.6, "LC-ωPBE-D3(BJ)": 7.6, "CCSD(T)": 7.6}, {"member": "L-malate, as C₄H₆O₅", "note": "[WO₄]²⁻ + C₄H₆O₅ ⇌ [WO₂(C₄H₃O₅)(OH)]²⁻ + H₂O.", "ωB97M-V": 14.8, "PBE0-D3(BJ)": 13.7, "r²SCAN-D4": 15.1, "LC-ωPBE-D3(BJ)": 15.8, "CCSD(T)": 13.9}, {"member": "L-tartrate, as C₄H₆O₆", "note": "[WO₄]²⁻ + C₄H₆O₆ ⇌ [WO₂(C₄H₃O₆)(OH)(H₂O)]²⁻.", "ωB97M-V": 13.4, "PBE0-D3(BJ)": 12.4, "r²SCAN-D4": 14.4, "LC-ωPBE-D3(BJ)": 13.6, "CCSD(T)": 12.2}, {"member": "acetate, as C₂H₄O₂", "note": "[WO₄]²⁻ + C₂H₄O₂ + H₂O ⇌ [WO₂(C₂H₃O₂)(OH)₃]²⁻.", "ωB97M-V": -2.6, "PBE0-D3(BJ)": -4.1, "r²SCAN-D4": -1.5, "LC-ωPBE-D3(BJ)": -3.1}, {"member": "acetohydroxamate, as C₂H₅NO₂", "note": "[WO₄]²⁻ + C₂H₅NO₂ ⇌ [WO₃(C₂H₃NO₂)]²⁻ + H₂O.", "ωB97M-V": 1.9, "PBE0-D3(BJ)": 0.8, "r²SCAN-D4": 2.3, "LC-ωPBE-D3(BJ)": 0.7}, {"member": "catecholate, as C₆H₆O₂", "note": "[WO₄]²⁻ + C₆H₆O₂ ⇌ [WO₃(C₆H₄O₂)(H₂O)]²⁻.", "ωB97M-V": 2.1, "PBE0-D3(BJ)": 1.3, "r²SCAN-D4": 3.6, "LC-ωPBE-D3(BJ)": 1.7, "CCSD(T)": 2.9}, {"member": "citrate, as C₆H₈O₇", "note": "[WO₄]²⁻ + C₆H₈O₇ ⇌ [WO₂(C₆H₅O₇)(OH)]²⁻ + H₂O.", "ωB97M-V": 18.0, "PBE0-D3(BJ)": 18.0, "r²SCAN-D4": 19.0, "LC-ωPBE-D3(BJ)": 19.6}, {"member": "ethylene glycol, as C₂H₆O₂", "note": "[WO₄]²⁻ + C₂H₆O₂ ⇌ [WO₃(C₂H₄O₂)(H₂O)]²⁻.", "ωB97M-V": -6.4, "PBE0-D3(BJ)": -7.5, "r²SCAN-D4": -5.1, "LC-ωPBE-D3(BJ)": -6.8, "CCSD(T)": -6.9}, {"member": "fluoride, as HF", "note": "[WO₄]²⁻ + HF ⇌ [WO₃F(OH)]²⁻.", "ωB97M-V": 4.7, "PBE0-D3(BJ)": 3.6, "r²SCAN-D4": 5.5, "LC-ωPBE-D3(BJ)": 4.6, "CCSD(T)": 3.1}, {"member": "glycinate, as C₂H₅NO₂", "note": "[WO₄]²⁻ + C₂H₅NO₂ ⇌ [WO₃(C₂H₄NO₂)(OH)]²⁻.", "ωB97M-V": -0.5, "PBE0-D3(BJ)": -2.2, "r²SCAN-D4": -1.1, "LC-ωPBE-D3(BJ)": -0.8, "CCSD(T)": -0.9}, {"member": "glycolate, as C₂H₄O₃", "note": "[WO₄]²⁻ + C₂H₄O₃ ⇌ [WO₂(C₂H₂O₃)(OH)₂]²⁻.", "ωB97M-V": 5.3, "PBE0-D3(BJ)": 3.5, "r²SCAN-D4": 5.6, "LC-ωPBE-D3(BJ)": 5.3, "CCSD(T)": 3.7}, {"member": "malonate, as C₃H₄O₄", "note": "[WO₄]²⁻ + C₃H₄O₄ ⇌ [WO₂(C₃H₂O₄)(OH)₂]²⁻.", "ωB97M-V": 8.7, "PBE0-D3(BJ)": 7.3, "r²SCAN-D4": 9.2, "LC-ωPBE-D3(BJ)": 9.0, "CCSD(T)": 7.1}, {"member": "maltolate, as C₆H₆O₃", "note": "[WO₄]²⁻ + C₆H₆O₃ ⇌ [WO₃(C₆H₅O₃)(OH)]²⁻.", "ωB97M-V": -2.6, "PBE0-D3(BJ)": -3.8, "r²SCAN-D4": -1.1, "LC-ωPBE-D3(BJ)": -3.1, "CCSD(T)": -1.8}, {"member": "oxalate, as C₂H₂O₄", "note": "[WO₄]²⁻ + C₂H₂O₄ ⇌ [WO₂(C₂O₄)(OH)₂]²⁻.", "ωB97M-V": 15.9, "PBE0-D3(BJ)": 14.1, "r²SCAN-D4": 15.9, "LC-ωPBE-D3(BJ)": 16.1, "CCSD(T)": 14.2}, {"member": "peroxide, as H₂O₂", "note": "[WO₄]²⁻ + H₂O₂ ⇌ [WO₃(O₂)]²⁻ + H₂O.", "ωB97M-V": 2.8, "PBE0-D3(BJ)": 2.6, "r²SCAN-D4": 4.3, "LC-ωPBE-D3(BJ)": 2.4, "CCSD(T)": 4.1}, {"member": "phenolate, as C₆H₆O", "note": "[WO₄]²⁻ + C₆H₆O ⇌ [WO₃(C₆H₅O)(OH)]²⁻.", "ωB97M-V": -5.8, "PBE0-D3(BJ)": -6.2, "r²SCAN-D4": -4.8, "LC-ωPBE-D3(BJ)": -6.1, "CCSD(T)": -5.6}, {"member": "phosphate, as H₃PO₄", "note": "[WO₄]²⁻ + H₃PO₄ + H₂O ⇌ [WO₂(HPO₄)(OH)₂(H₂O)]²⁻.", "ωB97M-V": 9.4, "PBE0-D3(BJ)": 8.1, "r²SCAN-D4": 10.0, "LC-ωPBE-D3(BJ)": 9.6, "CCSD(T)": 7.6}, {"member": "picolinate, as C₆H₅NO₂", "note": "[WO₄]²⁻ + C₆H₅NO₂ ⇌ [WO₃(C₆H₄NO₂)(OH)]²⁻.", "ωB97M-V": 1.4, "PBE0-D3(BJ)": -0.4, "r²SCAN-D4": 1.1, "LC-ωPBE-D3(BJ)": 1.1, "CCSD(T)": 2.0}, {"member": "salicylate, as C₇H₆O₃", "note": "[WO₄]²⁻ + C₇H₆O₃ ⇌ [WO₂(C₇H₄O₃)(OH)₂]²⁻.", "ωB97M-V": 4.3, "PBE0-D3(BJ)": 2.4, "r²SCAN-D4": 4.2, "LC-ωPBE-D3(BJ)": 4.6, "CCSD(T)": 3.9}, {"member": "silicate, as H₄SiO₄", "note": "[WO₄]²⁻ + H₄SiO₄ ⇌ [WO₃(H₂SiO₄)]²⁻ + H₂O.", "ωB97M-V": -3.6, "PBE0-D3(BJ)": -4.1, "r²SCAN-D4": -3.5, "LC-ωPBE-D3(BJ)": -3.4, "CCSD(T)": -3.4}]}, {"quantity": "the product's shortest bond from the centre to that ligand, in Å", "methods_and_checks": ["B3LYP-D4 in C-PCM water, with no outer waters. Each species' form was chosen by ωB97M-V, allowing for outer waters, and so needn't be its lowest without them, or in another method."], "members": [{"member": "8-hydroxyquinolinate, as C₉H₇NO", "note": "In [WO₃(C₉H₆NO)(OH)]²⁻.", "B3LYP-D4": 2.182}, {"member": "L-lactate, as C₃H₆O₃", "note": "In [WO₃(C₃H₄O₃)]²⁻.", "B3LYP-D4": 1.977}, {"member": "L-malate, as C₄H₆O₅", "note": "In [WO₂(C₄H₃O₅)(OH)]²⁻.", "B3LYP-D4": 1.957}, {"member": "L-tartrate, as C₄H₆O₆", "note": "In [WO₂(C₄H₃O₆)(OH)(H₂O)]²⁻.", "B3LYP-D4": 1.958}, {"member": "acetate, as C₂H₄O₂", "note": "In [WO₂(C₂H₃O₂)(OH)₃]²⁻.", "B3LYP-D4": 2.335}, {"member": "acetohydroxamate, as C₂H₅NO₂", "note": "In [WO₃(C₂H₃NO₂)]²⁻.", "B3LYP-D4": 2.03}, {"member": "catecholate, as C₆H₆O₂", "note": "In [WO₃(C₆H₄O₂)(H₂O)]²⁻.", "B3LYP-D4": 2.116}, {"member": "citrate, as C₆H₈O₇", "note": "In [WO₂(C₆H₅O₇)(OH)]²⁻.", "B3LYP-D4": 1.959}, {"member": "ethylene glycol, as C₂H₆O₂", "note": "In [WO₃(C₂H₄O₂)(H₂O)]²⁻.", "B3LYP-D4": 2.066}, {"member": "fluoride, as HF", "note": "In [WO₃F(OH)]²⁻.", "B3LYP-D4": 2.105}, {"member": "glycinate, as C₂H₅NO₂", "note": "In [WO₃(C₂H₄NO₂)(OH)]²⁻.", "B3LYP-D4": 2.256}, {"member": "glycolate, as C₂H₄O₃", "note": "In [WO₂(C₂H₂O₃)(OH)₂]²⁻.", "B3LYP-D4": 2.027}, {"member": "malonate, as C₃H₄O₄", "note": "In [WO₂(C₃H₂O₄)(OH)₂]²⁻.", "B3LYP-D4": 2.206}, {"member": "maltolate, as C₆H₆O₃", "note": "In [WO₃(C₆H₅O₃)(OH)]²⁻.", "B3LYP-D4": 2.193}, {"member": "oxalate, as C₂H₂O₄", "note": "In [WO₂(C₂O₄)(OH)₂]²⁻.", "B3LYP-D4": 2.234}, {"member": "peroxide, as H₂O₂", "note": "In [WO₃(O₂)]²⁻.", "B3LYP-D4": 1.991}, {"member": "phenolate, as C₆H₆O", "note": "In [WO₃(C₆H₅O)(OH)]²⁻.", "B3LYP-D4": 2.19}, {"member": "phosphate, as H₃PO₄", "note": "In [WO₂(HPO₄)(OH)₂(H₂O)]²⁻.", "B3LYP-D4": 2.115}, {"member": "picolinate, as C₆H₅NO₂", "note": "In [WO₃(C₆H₄NO₂)(OH)]²⁻.", "B3LYP-D4": 2.245}, {"member": "salicylate, as C₇H₆O₃", "note": "In [WO₂(C₇H₄O₃)(OH)₂]²⁻.", "B3LYP-D4": 2.095}, {"member": "silicate, as H₄SiO₄", "note": "In [WO₃(H₂SiO₄)]²⁻.", "B3LYP-D4": 2.048}]}]}